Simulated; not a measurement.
{"formula": "ScZnSi", "space_group": "P6_3/mmc", "property": "Bader charges", "method": {"name": "r²SCAN, with Bader's analysis of the density", "program": "our DFT code", "known_error": "In our tests on over 100 crystals, our DFT code's and VASP's mean charges of an element differed by 0.01 e in the median, and by about 0.3 e at most, in perchlorates, where our DFT code's match a calculation with all the electrons."}, "notes": ["A Bader charge is not an oxidation state: in a salt it's usually smaller, and in an alloy it also counts how the atoms share the space.", "Our own script averages the atoms' charges, and gives any maximum of the density on a bond between two like atoms of a non-metal or metalloid to those atoms.", "Electrons between the atoms, as in an electride, count as an atom's unless the density has a maximum there."], "structure": {"cell": {"a": 4.054, "c": 14.274}, "sites": [["Sc", "2a", 0, 0, 0], ["Sc", "2b", 0, 0, 0.25], ["Zn", "4f", "1/3", "2/3", 0.1454], ["Si", "4f", "1/3", "2/3", 0.615]], "relaxed_in": "r²SCAN", "starting_structure": "a calculated one from the Alexandria database"}, "values": {"mean_charges_e": {"Sc": 1.53, "Zn": -0.45, "Si": -1.09}, "mean_basin_volumes_Å3": {"Sc": 11.5, "Zn": 16.4, "Si": 22.9}}, "ground_state": {"method": "r²SCAN", "program": "our DFT code", "energy_above_hull_meV_per_atom": 12, "magnetic_order": "none"}, "run_times": {"this_property": ["Our DFT code, r²SCAN single point with Bader charges (12 atoms, 576 k-points): 26 s on 4 vCPUs (Intel Xeon)."]}}